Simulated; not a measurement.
{"formula": "LaSnSe", "space_group": "I4/mmm", "property": "plasma frequency and Fermi velocity", "method": {"name": "r²SCAN+rVV10", "program": "The DFT code and BoltzTraP2 26.3.1", "known_error": "In our tests on 28 metals, its plasma frequencies missed the measured ones by 13% in the median and were mostly too high, most of all in the magnets Fe and FeSn, at 1.7 and 2.6 times the measured."}, "notes": ["BoltzTraP2 interpolated the bands from 5808 irreducible k-points. The sums over the Fermi surface are at 300 K, without spin–orbit coupling. The plasma frequency is Drude's, unscreened. All electrons are taken to have one mean free path λ, which isn't calculated. Correlations that make electrons heavier are left out."], "structure": {"cell": {"a": 4.203, "c": 19.17}, "sites": [["La", "4e", 0, 0, 0.1521], ["Sn", "4c", 0, 0.5, 0], ["Se", "4e", 0, 0, 0.3129]], "relaxed_in": "r²SCAN+rVV10", "starting_structure": "a calculated one from the Alexandria database"}, "values": {"plasma_frequency_eV": 4.71, "rms_fermi_velocity_1e5_m_per_s": 7.23, "resistivity_times_mean_free_path_1e-16_ohm_m2": 19.9, "lowest_plasma_frequency_eV": 1.29, "highest_plasma_frequency_eV": 5.7, "resistivity_times_mean_free_path_along_best_axis_1e-16_ohm_m2": 14.0, "resistivity_times_mean_free_path_along_worst_axis_1e-16_ohm_m2": 116}, "ground_state": {"method": "r²SCAN+rVV10", "program": "dft", "energy_above_hull_meV_per_atom": 25, "magnetic_order": "none"}, "notes_on_the_results": {"notes": ["The plasma frequency is 5.70 eV in the ab plane and 1.29 along c, with a root mean square of 4.71. On their own k-mesh, these sums have 0.46 states per eV and atom at the Fermi level.", "The resistivity times λ is 14.0 × 10⁻¹⁶ Ω m² in the ab plane and 116 along c, with a harmonic mean of 19.9."]}, "run_times": {"this_property": ["r²SCAN+rVV10 single point with band energies (6 atoms, 256 k-points, bands at 60 k-points): 22 s on 4 vCPUs (Intel Xeon).", "r²SCAN+rVV10 single point with band energies, 12 runs (6 atoms, 256 k-points): from 6 s (bands at 157 k-points) to 60 s (bands at 1,936 k-points) on 16 vCPUs, summing to 5.0 min.", "BoltzTraP2, band interpolation and Boltzmann transport, 5 runs (6 atoms, 5 bands): from 8 s (60 irreducible k-points) to 45 s (2,044 irreducible k-points) on 4 vCPUs (AMD EPYC), summing to 84 s.", "BoltzTraP2, band interpolation and Boltzmann transport (6 atoms, 5 bands, 5,808 irreducible k-points): 2.7 min on 32 vCPUs (AMD EPYC).", "Together these used 2.9 vCPU-hours."]}}